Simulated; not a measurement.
{"formula": "Ba5Pd2Au5", "space_group": "C2/m", "property": "relaxed structure and formation energy", "method": {"name": "r²SCAN", "program": "dft", "known_error": "On alloys and other crystals with few anions or none in our tests, it missed measured formation enthalpies by 0.05 eV per atom and volumes by 1.5% on average. Its competing phases and elements may have used any of our builds. Put on one zero, their energies agreed within 0.13 meV per atom in nine of ten, but about one magnetic run in fifty ended in another state."}, "notes": ["A learned potential took the relaxation's first steps, and DFT finished it. No distortion of lower symmetry was looked for, except any that an order of spins or orbitals brings, so the crystal may be unstable against one.", "The values with spin–orbit coupling rest on a further run, with no atom moved. All the others leave it out.", "The hull is built from a list of measured and predicted phases of these elements, in the same method. Most of those were relaxed by a learned potential and then loosely by DFT, which in a few left the potential's cell as it was.", "In our tests the cohesive energies of 22 transition metals missed by 0.4 eV per atom on average, and a compound carries its elements' errors in proportion.", "The states at the Fermi level are averaged over about 0.1 eV.", "A label such as Ba1 counts that element's sites, in the structure's order.", "The formation energy is relative to bcc Ba, fcc Pd (ferromagnetic in r²SCAN, unlike the real metal; the moments lower that metal by about 10 meV per Pd atom) and fcc Au.", "Our list of phases has no other structure of this formula, so none was compared."], "structure": {"cell": {"a": 16.829, "b": 4.536, "c": 12.626, "beta": 131.14}, "sites": [["Ba", "2a", 0, 0, 0], ["Ba", "4i", 0.3042, 0, 0.4141], ["Ba", "4i", 0.3799, 0, 0.182], ["Pd", "4i", 0.3872, 0, 0.7407], ["Au", "2c", 0, 0, 0.5], ["Au", "4i", 0.0637, 0, 0.3319], ["Au", "4i", 0.2938, 0, 0.8564]], "relaxed_in": "r²SCAN", "before_relaxation": {"source": "a calculated one from the Alexandria database", "space_group": "C2/m", "cell": {"a": 16.996, "b": 4.584, "c": 12.756, "beta": 131.01}, "sites": [["Ba", "2a", 0, 0, 0], ["Ba", "4i", 0.3037, 0, 0.4144], ["Ba", "4i", 0.38, 0, 0.1812], ["Pd", "4i", 0.3877, 0, 0.7413], ["Au", "2c", 0, 0, 0.5], ["Au", "4i", 0.0638, 0, 0.3323], ["Au", "4i", 0.2928, 0, 0.8558]]}}, "values": {"formation_energy_eV_per_atom": -0.738, "energy_above_hull_meV_per_atom": 23, "cohesive_energy_eV_per_atom": 3.7, "band_gap_eV": 0.0, "states_at_fermi_level_per_eV_per_atom": 0.52, "unenhanced_sommerfeld_coefficient_mJ_per_K2_per_mol_of_atoms": 1.23, "density_g_per_cm3": 8.62, "volume_Å3_per_atom": 30.25, "magnetic_order": "none", "formation_energy_with_spin_orbit_eV_per_atom": -0.728, "band_gap_with_spin_orbit_eV": 0.0, "states_at_fermi_level_with_spin_orbit_per_eV_per_atom": 0.52, "dimensions_of_bonding": 3, "is_polar": false, "nearest_neighbours_Å": {"Pd–Au": 2.76, "Au–Au": 2.94, "Ba–Au": 3.25, "Ba–Pd": 3.32}, "neighbours": {"Ba1": "4 Pd at 3.36 Å and 6 Au (4 at 3.49 and 2 at 3.58 Å)", "Ba2": "7 Au at 3.32 to 3.53 Å, 3 Pd (2 at 3.32 and 1 at 3.37 Å) and 1 Ba at 3.89 Å", "Ba3": "7 Au at 3.25 to 3.83 Å, 1 Pd at 3.36 Å and 1 Ba at 3.89 Å", "Pd": "3 Au (1 at 2.76 and 2 at 2.77 Å) and 6 Ba (2 at 3.32, 3 at 3.36 and 1 at 3.37 Å)", "Au1": "2 Au at 2.94 Å (180° apart) and 8 Ba (4 at 3.53 and 4 at 3.83 Å)", "Au2": "2 Pd at 2.77 Å, 1 Au at 2.94 Å and 6 Ba at 3.25 to 3.58 Å", "Au3": "1 Pd at 2.76 Å and 7 Ba at 3.34 to 3.49 Å"}, "lowest_mixture_of_other_formulas": [{"formula": "BaAu", "space_group": "Pnma", "share_of_atoms": 0.417, "formation_energy_eV_per_atom": -0.789, "structure_is_from": "the Materials Project"}, {"formula": "Ba3Au5", "space_group": "Cmcm", "share_of_atoms": 0.333, "formation_energy_eV_per_atom": -0.81, "structure_is_by_analogy": true}, {"formula": "BaPd2", "space_group": "Fd-3m", "share_of_atoms": 0.25, "formation_energy_eV_per_atom": -0.648, "structure_is_from": "the Materials Project"}], "energy_above_that_mixture_meV_per_atom": 23}, "notes_on_the_results": {"notes": ["The relaxed crystal is itself among the listed phases, one from Alexandria.", "No lower state came from starting with parallel or opposed spins."]}, "run_times": {"relaxation_and_ground_state": ["The learned potential PET-MAD, first guess at the structure, which DFT may not use (12 atoms): 13 s on 4 vCPUs (Intel Xeon).", "r²SCAN single point, 3 runs (12 atoms): from 16 s (108 k-points, light settings) to 22 s (120 k-points, light settings) on 4 vCPUs (AMD EPYC), summing to 56 s.", "r²SCAN single point, 10 runs: from 10 s (12 atoms, 108 k-points, spin-polarised, light settings) to 42 s (24 atoms, 60 k-points, spin-polarised, light settings) on 16 vCPUs (AMD EPYC), summing to 2.8 min.", "r²SCAN relaxation (12 atoms, 120 k-points, 5 steps): 18 s on 16 vCPUs (AMD EPYC).", "r²SCAN single point with band energies (12 atoms, 135 k-points, bands at 182 k-points): 29 s on 16 vCPUs (AMD EPYC).", "r²SCAN single point with density of states (12 atoms, 60 k-points, 480-point k-mesh for the density of states): 16 s on 16 vCPUs (AMD EPYC).", "r²SCAN+SOC single point with density of states (12 atoms, 60 k-points, 480-point k-mesh for the density of states): 63 s on 16 vCPUs (AMD EPYC).", "Together these used 83 vCPU-minutes."]}}